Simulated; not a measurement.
{"formula": "MgZn2O3", "space_group": "Cc", "property": "electronic permittivity and Born charges", "method": {"name": "HSE06 perturbation theory, with the ions held, on the structure from r²SCAN", "program": "dft", "known_error": "In our tests of HSE06 on 19 crystals without moments, the electronic permittivity was typically 2% from the measured one, and at worst 35% too low."}, "notes": ["Those differ slightly, which adds to the error of any difference between the runs, and can by itself fail a check.", "The indices and the reflectance, at normal incidence, hold well below the gap and above the vibrations, and the polarisability is by Clausius and Mossotti's relation. A single permittivity is a mean over directions, and the single index and the reflectance follow from the mean electronic permittivity. The principal indices are listed lowest first, and the birefringence is their spread.", "Tensors have x along a and y in the plane of a and b, and a Born tensor is that of the atom at its site's listed position, with a row for each direction of the field. An element's sites are numbered in the structure's order.", "The structure's stability wasn't tested in HSE06.", "The remaining notes are on the crystal's structure and ground state.", "The gap of an oxide of Zn, Cd, In or tetravalent Sn in r²SCAN is often half the real one."], "caution": "Some of these results are doubtful; see the notes after them.", "values": {"electronic_permittivity": 3.39, "refractive_index": 1.84, "principal_refractive_indices": [1.839, 1.84, 1.846], "birefringence": 0.007, "reflectance_below_the_gap": 0.088, "electronic_polarisability_Å3_per_formula_unit": 7.5, "electronic_permittivity_tensor": [[3.39, 0, -0.01], [0, 3.38, 0], [-0.01, 0, 3.4]], "born_charges_e": [{"site": "Mg", "mean": 1.91, "tensor": [[1.92, -0.01, 0.03], [-0.01, 1.92, -0.06], [0.04, 0.06, 1.88]]}, {"site": "Zn1", "mean": 2.02, "tensor": [[2.01, 0.1, 0.04], [-0.11, 2.01, -0.07], [0.04, 0.07, 2.04]]}, {"site": "Zn2", "mean": 2.02, "tensor": [[2.02, 0.1, -0.08], [-0.11, 2.0, 0], [-0.09, 0, 2.04]]}, {"site": "O1", "mean": -2.0, "tensor": [[-1.83, 0.03, 0.11], [0, -2.09, -0.01], [0.12, 0, -2.09]]}, {"site": "O2", "mean": -2.01, "tensor": [[-2.05, 0.15, -0.06], [0.13, -1.88, -0.1], [-0.06, -0.08, -2.1]]}, {"site": "O3", "mean": -1.94, "tensor": [[-2.07, 0.12, -0.04], [0.12, -1.97, -0.09], [-0.04, -0.06, -1.77]]}]}, "structure": {"cell": {"a": 5.576, "b": 9.65, "c": 5.587, "beta": 109.62}, "sites": [["Mg", "4a", 0, 0.0844, 0], ["Zn", "4a", 0.0005, 0.2495, 0.5022], ["Zn", "4a", 0.0031, 0.4174, 0.0023], ["O", "4a", 0.3742, 0.0837, 0.1265], ["O", "4a", 0.377, 0.25, 0.6264], ["O", "4a", 0.3783, 0.4184, 0.1275]], "relaxed_in": "r²SCAN", "starting_structure": "a calculated one from the Alexandria database"}, "ground_state": {"method": "r²SCAN", "program": "dft", "energy_above_hull_meV_per_atom": 47, "magnetic_order": "none"}, "notes_on_the_results": {"notes": ["The field's k-mesh was a little too coarse. So HSE06's response is corrected by two thirds of the change that r²SCAN shows from that mesh to a converged one, since HSE06's electronic permittivity changed by about that share in our tests. Uncorrected, the mean electronic permittivity is 3.35.", "The remaining notes are on the crystal's structure and ground state.", "Learned potentials relaxed some other structures of this formula and put them higher, and DFT didn't calculate them, so one may still be lower."]}, "run_times": {"this_property": ["HSE06 single point (12 atoms, 32 k-points): 21 s on 16 vCPUs (AMD EPYC).", "HSE06 DFPT permittivity and Born charges with their ground state (12 atoms, 32 k-points): 7.2 min on 16 vCPUs (AMD EPYC).", "r²SCAN DFPT permittivity and Born charges with their ground state (12 atoms, 32 k-points): 47 s on 16 vCPUs (AMD EPYC).", "r²SCAN DFPT permittivity and Born charges with their ground state (12 atoms, 96 k-points, further k-points of its own for the field's response): 36 s on 16 vCPUs (AMD EPYC).", "Together these used 2.4 vCPU-hours."]}}